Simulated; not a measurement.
{"formula": "BiCuSnS4", "space_group": "Imma", "property": "Bader charges", "method": {"name": "r²SCAN, with Bader's analysis of the density", "program": "our DFT code", "known_error": "In our tests on over 100 crystals, our DFT code's and VASP's mean charges of an element differed by 0.01 e in the median, and by about 0.3 e at most, in perchlorates, where our DFT code's match a calculation with all the electrons."}, "notes": ["A Bader charge is not an oxidation state: in a salt it's usually smaller, and in an alloy it also counts how the atoms share the space.", "Our own script averages the atoms' charges, and gives any maximum of the density on a bond between two like atoms of a non-metal or metalloid to those atoms.", "Electrons between the atoms, as in an electride, count as an atom's unless the density has a maximum there.", "The values leave out spin–orbit coupling.", "The remaining notes are on the crystal's structure and ground state.", "r²SCAN puts Cu's and Ag's filled d levels too high, so such a compound's gap is typically 0.6 to 1.1 eV too narrow, and can close."], "values": {"mean_charges_e": {"Bi": 1.36, "Cu": 0.63, "Sn": 1.59, "S": -0.89}, "mean_basin_volumes_Å3": {"Bi": 20.8, "Cu": 15.1, "Sn": 15.8, "S": 26.6}}, "structure": {"cell": {"a": 7.62, "b": 7.738, "c": 10.723}, "sites": [["Bi", "4c", 0.25, 0.25, 0.25], ["Cu", "4e", 0, 0.25, 0.6331], ["Sn", "4a", 0, 0, 0], ["S", "8h", 0, 0.0107, 0.7598], ["S", "8i", 0.239, 0.25, 0.9893]], "relaxed_in": "r²SCAN", "starting_structure": "a calculated one from the Alexandria database"}, "ground_state": {"method": "r²SCAN", "program": "our DFT code", "energy_above_hull_meV_per_atom": 57, "magnetic_order": "none"}, "notes_on_the_results": {"notes": ["The remaining notes are on the crystal's structure and ground state.", "Spin–orbit coupling takes the ground state's density of states at the Fermi level from 0.03 to 0.09 per eV per atom."]}, "run_times": {"this_property": ["Our DFT code, r²SCAN single point with Bader charges (14 atoms, 300 k-points): 15 s on 16 vCPUs (AMD EPYC)."]}}